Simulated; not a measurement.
{"formula": "Fe3Al2Si3O12", "space_group": "Ia-3d", "property": "relaxed structure and ground state", "method": {"name": "LAK", "program": "VASP 6.6.1", "in_general": "The crystal is relaxed with density functional theory in VASP, a plane-wave PAW code, using LAK, a meta-GGA functional, with spin. DFT starts from a learned potential's guess (PET-MAD or PET-OMat) where that lies near the starting structure, and from the starting structure too where the guess goes far. A few collinear magnetic orders are tried wherever a moment survives, and the relaxation keeps the starting symmetry unless such an order lowers it. All this is at 0 K, for perfectly ordered crystals, without zero-point energy, spin–orbit coupling, a Hubbard U or long-range dispersion forces. VASP gives the energies, forces and stresses, and our own optimiser moves the atoms and the cell, with the stress corrected for the finite cutoff."}, "structure": {"cell": {"a": 11.583}, "sites": [["Fe", "24c", 0.125, 0, 0.25], ["Al", "16a", 0, 0, 0], ["Si", "24d", 0.375, 0, 0.25], ["O", "96h", 0.0342, 0.0475, 0.6529]], "relaxed_in": "LAK", "starting_structure": "a measured one from the Crystallography Open Database", "before_relaxation": {"space_group": "Ia-3d", "cell": {"a": 11.525}, "sites": [["Fe", "24c", 0.125, 0, 0.25], ["Al", "16a", 0, 0, 0], ["Si", "24d", 0.375, 0, 0.25], ["O", "96h", 0.034, 0.049, 0.6528]]}}, "values": {"volume_Å3_per_atom": 9.71, "density_g_per_cm3": 4.26, "formation_energy_eV_per_atom": -2.585, "band_gap_eV": 0.91, "least_direct_gap_eV": 0.91, "magnetic_order": "antiferromagnetic", "net_spin_moment_μB_per_formula_unit": 0.0, "largest_atomic_spin_moment_μB": 3.56}, "measured": ["Measured at 293 K: a = 11.525 Å (Physics and Chemistry of Minerals 19, 121, 1992; COD 9006109). That crystal was made under high pressure. The relaxed volume is 1.5% larger. In the measured cell, the relaxed fractional coordinates put every atom within 0.02 Å of its measured place."], "notes_on_the_results": {"notes": ["Relaxed Fe₃Al₂Si₃O₁₂: space group Ia-3d, 80 atoms in the primitive cell, 9.71 Å³ per atom, 4.26 g/cm³", "Neighbours: Fe has 8 O (4 at 2.23 and 4 at 2.40 Å). Al has 6 O at 1.90 Å [AlO₆ octahedron]. Si has 4 O at 1.64 Å [SiO₄ tetrahedron, angles 100 to 114°]. O has 1 Si at 1.64 Å, 1 Al at 1.90 Å (Si–O–Al 133°) and 2 Fe at 2.23 and 2.40 Å. The shortest Fe–Si distance is 2.90 Å, Fe–Al 3.24 Å, Al–Si 3.24 Å, Fe–Fe 3.55 Å and Si–Si 3.55 Å.", "Formation energy: −2.585 eV per atom, from ferromagnetic bcc Fe (space group Im-3m), fcc Al (space group Fm-3m), Si (space group Fd-3m) and O₂ molecules.", "Magnetism: antiferromagnetic, with no net moment. Spins are opposed in half of the Fe–Fe pairs at 3.55 Å. The spins form alternating (111) layers, 1.7 Å apart. The moments within atomic spheres, whose radii are about 0.4 of each atom's shortest bond and so grow with it, are Fe ±3.56 and ±3.53; O ±0.06 and 0.00 μB. A doubled cell would be over our limit of 80 atoms, so spins that are one cell apart were parallel in every start.", "This is the lowest state found from seven collinear starts. On the structure relaxed from parallel spins, rougher runs with fewer k-points give the states these energies in meV per Fe, by the share of Fe–Fe pairs that are opposed: this order (half at 3.55 Å, half at 5.42 Å and none at 5.79 Å), −6.2; 2/3 at 3.55 Å, 1/3 at 5.42 Å and all at 5.79 Å, −5.0; 2/3 at 3.55 Å, 2/3 at 5.42 Å and none at 5.79 Å, −4.9; half at 3.55 Å, half at 5.42 Å and all at 5.79 Å, −4.0; parallel, 0. With each relaxed and with the full k-points, this state lies 10.6 meV per Fe below parallel spins. The list leaves out further states, from −2.5 up.", "This order shifts atoms by up to 0.04 Å, which is averaged out in the structure above. Before that averaging, half of Fe has 8 O at 2.18 to 2.42 Å and half has 8 O at 2.23 to 2.42 Å.", "Band gap (LAK): 0.91 eV, direct, at N."]}, "run_times": {"this_calculation": ["The learned potential PET-OMat, first guess at the structure, which DFT may not use (80 atoms): 12 s on 4 vCPUs (Intel Xeon).", "VASP, LAK single point, 2 runs (80 atoms, light settings): 28 min (3×3×3 k-mesh) and 66 min (2×2×2 k-mesh, spin-polarised) on 4 vCPUs (Intel Xeon).", "VASP, LAK single point, 9 runs (80 atoms, spin-polarised): from 15 min (3×3×3 k-mesh, light settings) to 72 min (3×3×3 k-mesh) on 16 vCPUs, summing to 6.1 h.", "The learned potential PET-OMat, finite-difference Hessian to precondition DFT's relaxation, 2 runs (80 atoms): 12 to 17 s each on 4 vCPUs (AMD EPYC).", "VASP, LAK relaxation (80 atoms, 3×3×3 k-mesh, spin-polarised, 3 steps): 69 min on 16 vCPUs (Intel Xeon).", "VASP, LAK relaxation (80 atoms, 3×3×3 k-mesh, spin-polarised, 6 steps): 1.8 h on 32 vCPUs (Intel Xeon).", "VASP, LAK single point with band energies (80 atoms, 3×3×3 k-mesh, bands at 65 k-points, spin-polarised): 3.2 h on 32 vCPUs (AMD EPYC).", "Together these used 282 vCPU-hours."]}}